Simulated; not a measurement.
{"step": "C2H2* → 2 CH*", "face": "NbSi₂(10-12)", "about": "Part of a network of reactions for the thermal atomic layer deposition of NbSi2 on itself. The slab was cut from the crystal at rev-vdW-DF2's lattice (a = 4.810, c = 6.607 Å), and is 7.6 Å thick, with its lowest 52% of atoms held and Si outermost. In rev-vdW-DF2 it had the lowest surface energy, by only 1 to 3%, of 24 endings of 6 low-index faces that aren't polar, each in its smallest cell, at chemical potentials midway between those of the film's equilibria with its two neighbouring solids. In rev-vdW-DF2's tests of this slab with Cl, CO and an adatom, a finer k-mesh than the energies' moved an energy of adsorption by up to 0.006 eV (0.5%), a wider cell (where the site was the same) by 0.01 eV (1.0%), and more held layers by 0.03 eV (2.5%), where the percentages are of those energies' mean size.", "method": "Plane-wave PAW DFT in our DFT code. rev-vdW-DF2 made the structures and vibrations, from starts that learned potentials proposed, and r²SCAN+rVV10, optB88-vdW and RPBE are single points on those structures. optB88-vdW is close kin to rev-vdW-DF2, so their agreement shows little, and RPBE has no dispersion, so it binds large fragments too weakly. A star marks what is adsorbed. Each fragment is alone in its cell on a clean face, where a film that grows is crowded and rough. Energies are electronic, with no zero-point energy unless they say so. The slab is Nb27Si60, with its lowest 45 atoms held, in a cell of 1.53 nm² by 22.5 Å, with a dipole correction. Its k-mesh is 2×2 shifted for structures and 3×3 shifted for energies, which are extrapolated from a Gaussian smearing of 0.2 eV. Each energy had a search for lower electronic states. rev-vdW-DF2's also tested for a magnet, and the other methods have spin only where it found one. Wavenumbers are with the slab held still, so by the reduced mass the stretch of a bond to one of its atoms is too low, by up to about half where that atom is much the lighter. Reactants and products are each at their lowest found, and apart, from runs that aren't among those timed here. Free molecules and solids were relaxed in rev-vdW-DF2 too, in cells and meshes of their own, and each method has one cutoff for them and the slab. Atoms count as bonded within 1.22 times the sum of their covalent radii plus 0.1 Å, and hollows of different stacking aren't told apart.", "search": "The learned potential PET-MAD began 18 scans and 40 guesses with the bonds half made, and refined the lowest, which it also tried at 24 other places. Another learned potential climbed from 32 copies of the lowest tops. DFT tried 1 of the lowest paths, and a lower one may exist. Moves between sites and conformers are taken to be faster than the step. One calculator jumped between all these structures, which is the likely cause of any warning on its trajectory's energy.", "known_errors": ["Against 15 barriers of small molecules on Ru, Rh, Ir and NiAl, derived from measurements (three are those of functionals that match molecular beams, one of them RPBE), the mean absolute error was 0.41 eV (46% of the mean size) in rev-vdW-DF2, 0.50 (55%) in r²SCAN+rVV10, 0.35 (39%) in optB88-vdW and 0.16 (18%) in RPBE. On average rev-vdW-DF2 put the 7 from the gas 0.56 eV (77%) too low, the 5 splittings on the surface 0.29 eV (31%) too low and the 3 recombinations 0.28 eV (22%) too high. In rev-vdW-DF2, 29 differences between them of over 0.2 eV (0.87 on average) were 58% off, and 86% had the right sign. So rev-vdW-DF2 missed our pass mark (0.2 eV and 25%, with differences under 50% off and 85% right in sign). RPBE met it. Trends between faces are barely tested. No measured case had a halogen, a precursor or a large ligand, or was on Mo or a silicide.", "A random 162 steps were searched again on PET-MAD alone, about three times as hard and from another seed. In rev-vdW-DF2 its top was over 0.1 eV lower (about 14% of a typical barrier) in 24, and that much higher in 11. Only 10 of the lower ones were converged saddles that lead to the products, and those were at most 0.5 eV lower.", "As a test of the program alone, VASP made r²SCAN+rVV10 single points on the same structures for 1099 steps of smaller fragments without spin. Its barriers differed from our DFT code's by a mean 0.004 eV (0.6% of their mean size), and by at most 0.03."], "outcome": "The top is a saddle that was converged on DFT's forces, with a negative curvature along its mode. DFT relaxations from its two sides gave the structures before and after it. Those could stop at 0.05 eV/Å, so either may be a shelf and no true minimum.", "top_above_the_reactants_eV": {"rev-vdW-DF2": 0.76, "r²SCAN+rVV10": 0.94, "optB88-vdW": 0.82, "RPBE": 0.94, "range": "0.18 eV, 21% of their mean size (0.18 eV without RPBE)"}, "top_above_the_free_molecule_eV": {"rev-vdW-DF2": -1.91, "r²SCAN+rVV10": -2.01, "optB88-vdW": -1.79, "RPBE": -1.14, "range": "0.87 eV, 51% of their mean size (0.22 eV without RPBE)", "signs": "agree"}, "reaction_energy_eV": {"rev-vdW-DF2": -0.37, "r²SCAN+rVV10": -0.37, "optB88-vdW": -0.4, "RPBE": -0.22, "range": "0.18 eV, 53% of their mean size (0.03 eV without RPBE)", "signs": "agree"}, "rates": {"about": "By transition-state theory, at kT/h over the highest in free energy of the top and the two sides, with no tunnelling, diffusion or count of equivalent paths. Where two fragments meet, a constant is per site, and is to be multiplied by both coverages. The adsorbate's atoms vibrate harmonically on a rigid slab, with imaginary modes and those under 50 cm⁻¹ raised to that, which understates the entropy of what is loosely bound.", "°C": [200, 300, 400], "forward": {"rev-vdW-DF2_zero_point_change_to_the_top_eV": -0.09, "rev-vdW-DF2_prefactor_over_the_top_at_300_°C_per_s": "1.0e+13", "log10_rate_constant_per_s": {"rev-vdW-DF2": [5.8, 7.1, 8.1], "r²SCAN+rVV10": [3.9, 5.5, 6.7], "optB88-vdW": [5.2, 6.7, 7.7], "RPBE": [4.0, 5.6, 6.8], "range": [1.9, 1.6, 1.4], "range_without_RPBE": [1.9, 1.6, 1.4]}}, "backward": {"rev-vdW-DF2_zero_point_change_to_the_top_eV": -0.04, "rev-vdW-DF2_prefactor_over_the_top_at_300_°C_per_s": "1.2e+13", "log10_rate_constant_per_s": {"rev-vdW-DF2": [1.4, 3.5, 5.0], "r²SCAN+rVV10": [-0.6, 1.9, 3.6], "optB88-vdW": [0.5, 2.7, 4.3], "RPBE": [1.1, 3.3, 4.8], "range": [2.0, 1.6, 1.4], "range_without_RPBE": [2.0, 1.6, 1.4]}}, "from_the_gas": {"about": "Of an ideal gas that is trapped at every collision, and then either leaves or takes this step, on 15 sites a nm².", "collisions_per_site_and_s_at_10_Pa": [16000.0, 14000.0, 13000.0], "log10_chance_per_collision": {"rev-vdW-DF2": [0.0, 0.0, 0.0], "r²SCAN+rVV10": [0.0, 0.0, 0.0], "optB88-vdW": [0.0, 0.0, 0.0], "RPBE": [0.0, 0.0, 0.0], "range": [0.0, 0.0, 0.0], "range_without_RPBE": [0.0, 0.0, 0.0]}}}, "in_rev-vdW-DF2": {"apart": {"C2H2*": "C to 1 Nb and 1 Si (×2)", "CH*": "C to 1 Nb and 2 Si"}, "along_the_path": {"before": {"eV_against_the_top_on_the_structures_mesh": -0.64, "parting_C1–C3_Å": 1.42, "bonded": "C to 1 Nb and 1 Si; C to 2 Nb"}, "top": {"eV_against_the_top_on_the_structures_mesh": 0.0, "parting_C1–C3_Å": 1.82, "bonded": "C to 1 Nb and 2 Si; C to 2 Nb and 1 Si"}, "after": {"eV_against_the_top_on_the_structures_mesh": -0.89, "parting_C1–C3_Å": 2.76, "bonded": "C to 1 Nb and 2 Si; C to 2 Nb and 1 Si"}}, "at_the_top": {"bonds_to_the_slab_Å": {"C1–Si(s)": [1.93, 2.07], "C1–Nb(s)": [2.25], "C3–Si(s)": [1.99], "C3–Nb(s)": [2.24, 2.33]}, "own_bonds_Å": {"C1–H2": 1.09, "C1–C3": 1.82, "C3–H4": 1.1}, "bader_charge_e": -2.18, "bader_charges_e": {"C1": -1.29, "H2": 0.09, "C3": -1.06, "H4": 0.09}, "work_function_eV": {"clean": 4.98, "with_it": 4.7}, "d_band_centre_of_the_bonded_atoms_when_clean_eV": 0.6, "largest_move_of_a_slab_atom_Å": 0.42, "wavenumbers_cm-1": "384i 305 342 426 503 531 597 730 970 992 3028 3048", "structure_Å": "C1 0.00 0.00 0.33; H2 0.03 0.14 1.42; C3 0.88 -1.58 0.22; H4 1.11 -1.70 1.28; Nb(s) -0.33 -1.10 -1.60; Si(s) 0.66 1.53 -0.63; Si(s) -2.05 0.11 0.06; Nb(s) 2.67 -2.18 -1.14; Si(s) 0.27 -3.41 -0.28"}}, "notes": ["No barrier was sought between the gas and its adsorbed state."], "run_times": ["a search for a fragment's poses with the learned potential PET-MAD (91 atoms): 247 s on 16 vCPUs (Intel Xeon).", "a search for a step's saddles with the learned potential PET-MAD (91 atoms): 566 s on 16 vCPUs (Intel Xeon).", "rev-vdW-DF2 search for a saddle and its ends in our DFT code, with the learned potential PET-MAD choosing the steps (91 atoms): 622 s on 16 vCPUs (Intel Xeon).", "rev-vdW-DF2 relaxation of a slab in our DFT code (87 atoms): 33 s on 16 vCPUs (AMD EPYC).", "rev-vdW-DF2 single point on a slab in our DFT code, with a search for lower electronic states, 3 runs (87 to 91 atoms): 16 to 315 s each on 16 vCPUs (AMD EPYC).", "r²SCAN+rVV10 single point on a slab in our DFT code, with a search for lower electronic states, 2 runs (87 to 91 atoms): 126 to 461 s each on 16 vCPUs (AMD EPYC, Intel Xeon).", "optB88-vdW single point on a slab in our DFT code, with a search for lower electronic states, 2 runs (87 to 91 atoms): 36 to 80 s each on 16 vCPUs (AMD EPYC, Intel Xeon).", "RPBE single point on a slab in our DFT code, with a search for lower electronic states, 2 runs (87 to 91 atoms): 31 to 35 s each on 16 vCPUs (AMD EPYC).", "searches for saddles and their ends with a learned potential, and not DFT (91 atoms): 14 s on one shared H100.", "rev-vdW-DF2 force constants of an adsorbate by finite differences in our DFT code (91 atoms): 691 s on 16 vCPUs (Intel Xeon)."]}